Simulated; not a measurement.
{"formula": "ScTaRu", "space_group": "I4/mmm", "property": "orbital make-up of the electronic states", "method": {"name": "r²SCAN, with Löwdin's projections of the states", "program": "our DFT code", "known_error": "In our tests on 61 crystals, our DFT code and VASP agreed within 0.05 eV on a centre and 1 point on a share nine times in ten, but another choice of orbitals often changes a share by 10 to 60% of itself, and typically moves a centre by 0.1 eV, or by 0.3 for an early metal's d and 0.7 for a metal's p."}, "notes": ["Our DFT code projects the states on free atoms' orbitals, made orthogonal by Löwdin's method, and our own script averages over energy, so counts and shares are approximate.", "A shell's centre is the mean energy of the middle 80% of its filled states, over all its element's atoms, and its marks are the means around their 10% and 90% points. Its count includes its share of the bonds, so a formally empty shell has one too.", "Energies are from the Fermi level, and states are counted down to −12 eV, or −17 for Sc 3d and Ta 5d. A shell may have gaps between its marks, so its centre is a mean and needn't be a level. Weight in a distant band can pull a mark far out, and the centre too.", "Densities of states are of both spins, and are converged to about 5%, except beside narrow peaks and in dips. Those at the Fermi level are averaged over about 0.1 eV, so beside a steep edge they take in its tail.", "The rest of the states lies in shells that aren't named, such as most elements' outer s, or in no orbital, as between the atoms. Most metals' empty p shells aren't projected on, so their neighbours' counts and shares take in part of that weight.", "The d shell of Sc is wide enough to take in part of the neighbours' states, so its weight in the filled states and at the Fermi level can be too high.", "These states are calculated without spin–orbit coupling, which would split Ta 5d."], "values": {"filled_shells": {"Sc 3d": {"electrons_per_atom": 1.8, "centre_eV": -1.75, "lower_mark_eV": -3.7, "upper_mark_eV": -0.4}, "Ta 5d": {"electrons_per_atom": 3.9, "centre_eV": -2.81, "lower_mark_eV": -4.8, "upper_mark_eV": -0.8}, "Ru 4d": {"electrons_per_atom": 7.4, "centre_eV": -2.9, "lower_mark_eV": -4.4, "upper_mark_eV": -1.5}}, "states_at_the_fermi_level_per_eV_per_atom": 0.67, "mean_states_per_eV_per_atom_in_ranges_from_the_fermi_level": {"−1.5 to 0 eV": 0.68, "−0.3 to 0 eV": 0.42, "0 to 0.3 eV": 0.62, "0 to 1.5 eV": 1.02}, "shares_at_the_fermi_level_percent": {"Sc 3d": 43, "Ta 5d": 25, "Ru 4d": 16, "the rest": 17}, "states_at_the_fermi_level_per_eV_per_atom_of_its_element": {"Sc 3d": 0.85, "Ta 5d": 0.49, "Ru 4d": 0.32}}, "structure": {"cell": {"a": 3.121, "c": 23.688}, "sites": [["Sc", "4e", 0, 0, 0.0741], ["Ta", "4e", 0, 0, 0.2107], ["Ru", "4e", 0, 0, 0.3541]], "relaxed_in": "r²SCAN", "starting_structure": "a calculated one from the Alexandria database"}, "ground_state": {"method": "r²SCAN", "program": "our DFT code", "energy_above_hull_meV_per_atom": 78, "magnetic_order": "none"}, "notes_on_the_results": {"notes": ["Within 1.5 eV of the Fermi level the density of states, per eV and atom and averaged over about 0.1 eV, is highest (2.19) at +1.30 eV. Within 1.5 eV of the Fermi level it is lowest (0.23) at +0.50 eV."]}, "run_times": {"this_property": ["Our DFT code, r²SCAN single point with density of states (6 atoms, 11×11×11 k-mesh, 21×21×21 k-mesh for the density of states): 38 s on 16 vCPUs (Intel Xeon)."]}}